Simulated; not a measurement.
{"material": "amorphous Ge₁₄As₈Se₇₈", "nominal_atomic_percent": {"As": 8.0, "Ge": 14.0, "Se": 78.0}, "how_its_cells_were_made": "A learned potential (a NEP) cooled 6 melts of about 100 atoms (starting temperature 1200 K) at 0.7 K/ps, under 0.3 GPa, and another, PET-MAD, annealed them. VASP, in r²SCAN+rVV10 without spin, then relaxed each glass's atoms and volume at 0 K. The melts were cooled under a load, which was chosen to bring six trial glasses near their measured densities. So fast a quench leaves more disorder than a real glass has, and the composition may really crystallise or unmix.", "cell": "Number 3 of 6. One cell's values scatter about the glass's.", "atoms_in_the_cell": {"As": 8, "Ge": 14, "Se": 78}, "structure": {"method": "A learned potential's quench, last relaxed in r²SCAN+rVV10 by our DFT code.", "cubic_cell_side_angstrom": 14.577, "positions_angstrom": {"As": [[7.08, 10.32, 5.63], [9.66, 6.41, 1.55], [9.55, 5.75, 8.34], [12.38, 0.06, 1.69], [1.6, 3.81, 12.75], [0.23, 9.24, 9.68], [7.26, 8.15, 9.79], [12.03, 1.13, 11.17]], "Ge": [[14.57, 10.65, 2.83], [11.85, 7.1, 5.83], [7.54, 2.01, 3.89], [1.96, 8.95, 0.39], [7.22, 5.04, 11.02], [4.79, 10.49, 13.78], [8.41, 14.53, 11.78], [7.85, 13.37, 5.2], [8.14, 11.62, 14.17], [11.76, 11.69, 0.56], [14.47, 7.58, 12.32], [13.52, 4.27, 4.79], [0.26, 2.48, 9.6], [10.95, 2.78, 3.1]], "Se": [[3.41, 0.38, 2.59], [0.76, 0.61, 8.2], [13.77, 7.29, 8.71], [4.99, 11.86, 1.15], [0.97, 4.29, 1.9], [9.42, 5.88, 10.74], [13.4, 9.6, 11.65], [12.07, 4.84, 6.58], [7.61, 6.99, 7.69], [1.5, 4.42, 8.95], [14.18, 2.0, 4.74], [7.18, 11.21, 1.73], [0.52, 7.09, 14.54], [1.39, 11.06, 14.05], [10.16, 10.4, 13.93], [8.83, 12.64, 10.38], [3.26, 4.0, 2.18], [6.62, 3.76, 9.08], [3.96, 6.91, 7.0], [4.42, 13.14, 8.34], [13.53, 12.74, 5.63], [7.65, 0.31, 7.03], [8.37, 13.97, 14.09], [2.31, 3.54, 6.9], [3.83, 2.89, 12.9], [1.76, 7.78, 10.85], [3.46, 2.3, 3.84], [7.3, 10.84, 7.95], [11.93, 8.46, 7.78], [1.01, 1.72, 11.72], [5.65, 6.81, 11.03], [7.22, 4.06, 13.2], [6.35, 2.6, 1.91], [12.34, 4.66, 2.76], [6.74, 7.97, 2.96], [2.43, 12.06, 7.79], [0.59, 12.94, 2.46], [11.15, 12.71, 2.58], [9.72, 1.88, 11.37], [6.09, 1.54, 5.75], [4.87, 14.02, 11.97], [12.28, 5.09, 13.82], [13.07, 5.71, 11.72], [12.49, 2.87, 9.56], [13.67, 10.4, 5.06], [9.74, 7.72, 4.88], [6.3, 6.01, 4.25], [11.93, 1.25, 4.7], [5.54, 9.55, 8.85], [7.43, 7.17, 0.87], [5.58, 0.5, 1.36], [6.83, 10.42, 12.59], [9.22, 11.44, 5.4], [0.98, 13.42, 4.74], [11.14, 12.33, 10.74], [5.09, 4.7, 13.85], [3.07, 11.33, 12.38], [5.23, 12.29, 10.42], [10.47, 8.38, 2.74], [8.68, 3.53, 8.02], [2.2, 8.43, 6.8], [12.01, 14.07, 9.42], [2.92, 1.42, 7.68], [0.61, 5.95, 4.87], [4.03, 5.99, 4.79], [10.58, 6.85, 13.97], [8.73, 0.03, 3.39], [13.56, 7.52, 4.15], [4.13, 8.28, 14.32], [1.87, 9.18, 2.77], [10.64, 1.68, 1.03], [6.4, 0.98, 11.07], [9.09, 3.78, 4.17], [0.44, 2.87, 0.09], [12.63, 13.6, 14.06], [5.8, 12.26, 4.83], [2.98, 10.53, 6.07], [13.23, 9.88, 1.0]]}}, "density": {"method": "The volume that VASP's r²SCAN+rVV10 gave after the learned potential's quench.", "known_error": "It was about 4% under the measured density in 32 chalcogenide glasses and films.", "g_per_cm3": 4.17}, "thermal_conductivity": {"method": "Calculated by the harmonic theory of Allen and Feldman, in r²SCAN+rVV10 without spin, by our plane-wave PAW DFT code. That relaxed the cell's atoms again at its volume, to 0.003 eV/Å, and found its force constants by perturbation theory, at 300 eV and Γ. They were interpolated to 4×4×4 wavevectors, with the long-ranged forces of the Born charges. A mode's diffusivity sums its couplings to the others by the heat flux, and we gave that sum's delta function a Gaussian's standard deviation of 0.38 meV, which is four spacings of the lower half of the modes. The modes have Bose–Einstein statistics, and the structure is frozen at every temperature. Anharmonicity, the long free paths of sound waves, any electrons' heat and a film's interfaces are left out.", "known_error": "It usually reads low, and it failed its check on changes. For about 35 chalcogenide glasses and films at room temperature, it gave a median of about 0.75 of the measured value, and 0.6 to 1.15 for eight in ten. Most bulk selenides read about 0.7, as did Ge₂Sb₂Te₅, the best-measured film, while one laboratory's films and two Te-rich glasses mostly read high. It followed the changes among bulk Ge–Ga–Se glasses, but among like tellurides it did worse than assuming none. Other temperatures are unchecked, and many such glasses soften or crystallise below 600 K.", "at_300_k_w_per_m_k": 0.123, "along_x_y_and_z_at_300_k_w_per_m_k": [0.129, 0.124, 0.116], "by_temperature_w_per_m_k": {"100 K": 0.112, "150 K": 0.118, "200 K": 0.121, "250 K": 0.122, "300 K": 0.123, "400 K": 0.124, "500 K": 0.125, "600 K": 0.125}}, "dielectric_response": {"method": "Perturbation theory in r²SCAN+rVV10 by our DFT code, on one shifted k-point, with the ions' part from the harmonic modes at Γ. One soft mode can dominate that part in a cell.", "known_error": "These weren't checked against measurements, and defect levels in a quenched cell's gap can inflate them. In 99 chalcogenide cells the electronic constant was a median 6% above that of a method in VASP, and the static one 9%.", "electronic_dielectric_constant": 6.62, "static_dielectric_constant": 8.37, "mean_born_charges_e": {"As": 1.62, "Ge": 2.28, "Se": -0.58}}, "run_times": ["r²SCAN+rVV10 relaxation, perturbation theory with a field and Allen–Feldman sums in our DFT code (100 atoms): 1,035 s on 16 vCPUs (AMD EPYC)."]}